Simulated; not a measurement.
{"formula": "Sc6IrPd5", "space_group": "Cmmm", "property": "electric field gradients and quadrupole couplings", "method": {"name": "r²SCAN", "program": "our DFT code", "known_error": "In our tests on 74 crystals, 83 quadrupole couplings of various elements lay typically 10% from the measured ones, and within 25% four times in five, though small ones can be far off."}, "notes": ["The gradients are for atoms at rest. Vzz is the tensor's principal value of largest size. A coupling is the size of eQVzz/h, for the isotope's tabulated quadrupole moment Q (Stone, IAEA, INDC(NDS)-0833, 2021). A site's number counts its element's sites in the structure's order. The gradients are calculated with harder PAW data than usual, which can change the gradients at elements other than Ir by about a tenth.", "Spin–orbit coupling is left out, which can move the gradients at and beside Ir. In our tests it moved some heavy elements' by next to nothing, and Bi's in Bi₂Se₃ by over half.", "The gradient at Ir is less sure than the known error says. In our repeats of gradients over 0.3 × 10²¹ V/m² that passed our other checks, our DFT code's and VASP's sizes differed by over a quarter at 17 of 48 sites of Ni and 12 of 44 of Ir, against 4% of all others."], "caution": "Some of these results are doubtful; see the notes after them.", "structure": {"cell": {"a": 4.638, "b": 13.912, "c": 6.561}, "sites": [["Sc", "4k", 0, 0, 0.244], ["Sc", "8n", 0, 0.3362, 0.2475], ["Ir", "2b", 0.5, 0, 0], ["Pd", "2c", 0.5, 0, 0.5], ["Pd", "4i", 0, 0.1689, 0], ["Pd", "4j", 0, 0.1672, 0.5]], "relaxed_in": "r²SCAN", "starting_structure": "a calculated one from the Alexandria database"}, "values": {"sites": {"Sc1": {"Vzz_1e21_V_per_m2": 1.02, "asymmetry": 0.97, "isotope": "45Sc", "quadrupole_coupling_size_MHz": 5.4, "highest_NQR_line_MHz": 1.04}, "Sc2": {"Vzz_1e21_V_per_m2": -0.77, "asymmetry": 0.36, "isotope": "45Sc", "quadrupole_coupling_size_MHz": 4.11, "highest_NQR_line_MHz": 0.869}, "Pd1": {"Vzz_1e21_V_per_m2": -2.08, "asymmetry": 0.96, "isotope": "105Pd", "quadrupole_coupling_size_MHz": 33.1, "highest_NQR_line_MHz": 8.82}, "Pd2": {"Vzz_1e21_V_per_m2": 1.19, "asymmetry": 0.51, "isotope": "105Pd", "quadrupole_coupling_size_MHz": 19.0, "highest_NQR_line_MHz": 5.44}, "Pd3": {"Vzz_1e21_V_per_m2": null}}}, "ground_state": {"method": "r²SCAN", "program": "our DFT code", "energy_above_hull_meV_per_atom": 0, "magnetic_order": "none"}, "notes_on_the_results": {"notes": ["In 10²¹ V/m², Vzz comes out as −0.5 (asymmetry 0.69) at Pd3. That isn't given as a value, since it changes much with the k-points.", "At Ir, a coarser mesh of k-points changes the gradient by 25%.", "By Löwdin's projections, Ir's d orbitals hold 8.16 electrons, and dxy + dx²−y² − (dxz + dyz)/2 − dz² is 0.00, with z along the axis of Vzz. These counts move charge from anions to cations, so they compare only between sites with like neighbours, and to about 0.03 electron. A positive imbalance makes Vzz more positive, but uneven p orbitals, which aren't counted, often outweigh it.", "The gradient at Pd1 and Pd2 is what is left of large parts that cancel. In our repeats of gradients over 0.3 × 10²¹ V/m² that passed our other checks, our DFT code's and VASP's sizes differed by over a quarter at 3 of 36 sites of Pd and 12 of 55 of Pt.", "At Sc1, Sc2, Pd1 and Pd2, a coarser mesh of k-points may change the gradient by up to a quarter, or by 0.04 × 10²¹ V/m² where it is small.", "Where the asymmetry is near 1, Vzz's sign and axis say little."]}, "run_times": {"this_property": ["Our DFT code, r²SCAN single point with electric field gradients, 2 runs (12 atoms, 800 eV cutoff): 56 s (900 k-points) and 62 s (432 k-points) on 16 vCPUs.", "Our DFT code, r²SCAN single point (12 atoms, 432 k-points): 36 s on 16 vCPUs (Intel Xeon).", "Together these used 41 vCPU-minutes."]}}